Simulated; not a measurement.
{"material": "amorphous SiO₂/largely crystalline HfO₂ with an oxide layer of 75% Ge and 25% Zr", "family": "dipole layers between amorphous silica and largely crystalline hafnia", "design": {"dopant": "Zr", "codopant": "Ge", "share": 75}, "added_cations_1e14_per_cm2": {"Ge": 5.44, "Zr": 1.81}, "method": "Learned potentials made this structure. NEP89 quenched the two films, and PET-MAD relaxed them, and then, with every mass set to 25 u, melted the middle of the stack at 5000 K, held it at 3200 K for 4.5 ps, cooled it to 1400 K in 9 ps and then to 100 K, and relaxed it. r²SCAN at 500 eV (PAW, Γ point, dipole correction) then relaxed it for up to 12 steps, towards 0.12 eV/Å. Atoms tagged 0 stayed where the potentials put them, and those tagged 2 moved as one body. The undoped stacks' and crystalline oxides' values were calculated beforehand in the DFT code, with the same PAW files. A threshold shift is the vacuum step of a blank, which is the same stack with a layer of HfO₂, less this stack's.", "check_against_measurements": "This method missed its check: for six elements, differences between mean shifts were 0.32 V off, where 0.25 was allowed and predicting no change gives 0.44. That supports a large change's direction, and not its size. The other quantities are unchecked. No measured shift was compared for Ge. No measured shift was compared for Zr.", "limits": "There is no silicon channel, gate metal or fixed charge, and the layer was put at the interface by hand. The potentials have no explicit long-range electrostatics. PET-MAD's energies favour large dipoles more than r²SCAN's do, so it probably exaggerates differences between layers. The slab's free faces can set its gap. The melt's height is fixed by an assumed volume for each oxide, which the added thickness mostly repeats.", "note": "This is one small glass. Its step scatters from glass to glass by 0.6 to 1.2 V, depending on the layer, so only the mean of many is a prediction. A state's shares are as the DFT code divides it among the atoms, and another division would give other shares.", "zero_of_the_shifts": "The blank only adds HfO₂ to HfO₂, which should shift nothing, yet its vacuum step lies 0.26 ± 0.05 V from that of the stack with no layer, for an unknown cause. So the zero of these shifts is unsure by about that much, and those from the blank were mostly more negative than the measured ones. This layer's mean shift is negative from the blank and positive from the stack with no layer, so the calculation doesn't show which way it moves a threshold.", "threshold_shift_of_all_cells_V": {"mean": -0.076, "standard_error": 0.07, "cells": 124, "mean_from_the_stack_with_no_layer": 0.179}, "left_out_of_the_mean_because": "the gap was under 0.2 eV", "r2SCAN": {"vacuum_step_hafnia_less_silica_eV": -4.111, "slab_gap_eV": 0.031, "highest_filled_state_shares": {"O": 0.96, "Si": 0.04, "Hf": 0.0, "Ge": 0.0, "Zr": 0.0}, "lowest_empty_state_shares": {"O": 0.47, "Si": 0.0, "Hf": 0.2, "Ge": 0.09, "Zr": 0.25}, "threshold_shift_V": 2.282, "largest_force_left_eV_per_angstrom": 0.165, "dopants": {"Ge": {"effective_coordination_number": 4.31, "oxygen_bond_angstrom": 1.793, "share_of_its_oxygens_on_Si": 0.27, "share_of_its_oxygens_on_Hf": 0.55}, "Zr": {"effective_coordination_number": 5.1, "oxygen_bond_angstrom": 2.068, "share_of_its_oxygens_on_Si": 0.0, "share_of_its_oxygens_on_Hf": 0.78}}, "Si_O_Si_bridges": 42, "oxygens_on_one_Si": 12, "O_O_bonds": 0}, "structure_from_the_learned_potentials": {"cell_angstrom": [10.5, 10.5, 29.0], "elements": "O O Si O O Si O O O O Si Si O Si O O Si Si Si O Si O O O Si Si O O O O Si Si O O O O Si O O O O O Si O Si Si O Si O O O O Si O O O O O O O O Si O Si Si Si O O Si O O O O O Hf O O O O O O Hf Hf Hf Hf O Hf Hf O O O O O O O Hf O Hf O O O O O O Hf O Hf Hf O O Hf O Hf O O O O O Hf Hf Hf O O Hf O O O Hf O O O Hf Hf O O Hf O O O O Hf Hf O O O O O O Ge Ge O O O O O Ge O O O Ge Ge Zr O O O Zr Ge O", "tags": "100111001101111001110010100101000110100000010100001100010110011111110101211221212111122111112222212112211222112221221111111122221112212212112222111111111111111111111111", "positions_angstrom": [[1.232, 6.67, 11.063], [4.109, 6.675, 7.367], [1.584, 4.051, 7.89], [0.193, 3.539, 11.805], [6.562, 6.448, 11.137], [2.336, 5.482, 10.721], [2.352, 7.379, 5.613], [8.678, 5.124, 7.507], [4.626, 2.443, 12.515], [7.456, 5.856, 15.726], [1.629, 8.667, 6.334], [7.519, 7.526, 11.915], [0.39, 7.75, 13.478], [1.094, 0.152, 11.056], [4.916, 9.982, 10.058], [1.655, 8.47, 7.96], [7.398, 9.168, 8.423], [1.175, 1.282, 14.011], [6.367, 10.111, 10.808], [2.393, 4.729, 12.19], [3.836, 0.393, 6.192], [2.869, 3.189, 7.422], [10.119, 1.733, 14.327], [0.127, 3.354, 7.726], [4.014, 6.158, 15.15], [7.943, 5.652, 6.143], [7.91, 9.407, 5.323], [0.513, 9.16, 11.119], [6.96, 10.434, 7.503], [1.39, 0.462, 12.649], [5.672, 6.67, 7.786], [6.789, 10.482, 5.882], [5.194, 10.15, 5.642], [2.392, 0.286, 10.094], [1.938, 2.703, 13.783], [5.534, 3.272, 6.548], [0.192, 7.726, 11.802], [0.074, 8.82, 5.846], [6.182, 8.06, 8.482], [6.534, 6.389, 6.455], [7.602, 4.289, 5.27], [2.514, 9.981, 5.94], [3.943, 3.288, 6.192], [4.321, 2.046, 9.909], [9.007, 8.393, 6.049], [5.35, 2.41, 11.09], [3.984, 0.674, 7.797], [2.973, 6.073, 6.361], [8.116, 2.613, 7.173], [3.692, 1.853, 5.438], [8.984, 3.308, 9.659], [1.824, 4.522, 9.497], [9.042, 3.619, 8.021], [3.614, 4.779, 5.538], [7.008, 1.477, 5.238], [3.951, 5.829, 10.522], [8.846, 6.849, 5.496], [0.028, 5.953, 16.514], [7.735, 7.196, 13.487], [8.65, 8.45, 7.647], [5.913, 5.393, 8.754], [3.852, 0.566, 9.411], [6.423, 1.174, 11.232], [9.674, 2.593, 10.955], [1.247, 3.935, 12.963], [5.548, 5.416, 10.356], [9.093, 7.464, 11.424], [5.918, 3.911, 10.858], [7.038, 2.917, 6.007], [7.659, 9.802, 9.854], [1.665, 5.462, 7.112], [0.404, 4.738, 14.154], [0.431, 5.952, 23.756], [4.235, 1.39, 15.076], [2.767, 4.137, 19.69], [8.071, 7.694, 21.747], [5.351, 0.698, 21.942], [1.385, 5.836, 19.202], [8.116, 2.442, 23.702], [6.686, 2.429, 19.616], [0.426, 2.453, 23.761], [5.218, 9.274, 18.262], [2.449, 7.67, 19.519], [10.444, 2.325, 18.269], [0.766, 7.638, 15.448], [0.424, 9.455, 23.762], [6.823, 4.193, 23.329], [5.251, 5.978, 18.439], [1.114, 0.652, 18.104], [4.145, 4.148, 18.242], [1.737, 0.425, 15.311], [4.847, 6.039, 16.519], [8.071, 4.191, 21.744], [8.115, 9.439, 23.708], [5.35, 4.198, 21.939], [1.573, 7.704, 23.333], [0.101, 0.7, 21.945], [5.317, 2.494, 18.144], [2.821, 7.71, 21.746], [3.943, 2.392, 20.087], [9.59, 4.316, 18.368], [8.071, 0.69, 21.749], [5.35, 7.701, 21.941], [9.189, 2.363, 20.008], [4.972, 2.996, 14.309], [0.098, 7.703, 21.946], [4.235, 2.449, 22.228], [6.822, 7.694, 23.332], [3.995, 7.614, 18.388], [6.476, 7.671, 18.15], [1.571, 0.703, 23.336], [8.12, 5.938, 23.702], [9.486, 2.448, 22.231], [9.335, 7.51, 18.301], [5.674, 2.446, 23.756], [2.867, 9.455, 23.707], [3.957, 4.634, 14.586], [1.401, 2.638, 19.617], [7.943, 4.207, 19.663], [2.561, 0.726, 19.612], [7.774, 0.631, 19.608], [10.477, 1.239, 10.555], [6.912, 8.686, 15.732], [7.8, 7.68, 19.694], [2.822, 4.201, 21.743], [2.872, 5.953, 23.697], [2.869, 2.456, 23.705], [9.488, 5.947, 22.23], [1.349, 8.064, 17.618], [1.442, 9.396, 19.859], [3.85, 5.898, 20.122], [9.484, 9.45, 22.234], [6.82, 0.693, 23.334], [9.207, 9.501, 19.994], [5.678, 5.947, 23.753], [4.239, 5.95, 22.225], [6.675, 9.46, 19.879], [0.1, 4.198, 21.945], [2.555, 6.872, 15.241], [3.99, 9.724, 19.877], [1.576, 4.201, 23.331], [4.234, 9.45, 22.232], [5.673, 9.446, 23.76], [2.821, 0.707, 21.75], [0.973, 3.255, 16.773], [8.536, 2.273, 12.091], [6.719, 5.882, 19.954], [7.153, 3.444, 14.167], [3.299, 0.485, 16.169], [10.242, 5.982, 18.485], [3.639, 1.279, 17.814], [7.682, 0.812, 14.602], [5.942, 2.954, 16.244], [9.038, 0.686, 17.896], [6.682, 8.962, 11.927], [0.007, 4.296, 15.794], [5.053, 7.029, 14.217], [8.924, 3.458, 16.002], [6.46, 0.461, 17.745], [7.272, 4.16, 16.059], [6.677, 7.182, 14.845], [8.022, 10.212, 16.151], [4.0, 9.498, 16.629], [6.855, 4.405, 17.906], [9.256, 5.937, 20.137], [0.002, 9.418, 18.277], [8.438, 2.177, 13.808], [9.844, 9.198, 16.164]]}, "structure_after_r2SCAN": {"cell_angstrom": [10.5, 10.5, 29.0], "elements": "O O Si O O Si O O O O Si Si O Si O O Si Si Si O Si O O O Si Si O O O O Si Si O O O O Si O O O O O Si O Si Si O Si O O O O Si O O O O O O O O Si O Si Si Si O O Si O O O O O Hf O O O O O O Hf Hf Hf Hf O Hf Hf O O O O O O O Hf O Hf O O O O O O Hf O Hf Hf O O Hf O Hf O O O O O Hf Hf Hf O O Hf O O O Hf O O O Hf Hf O O Hf O O O O Hf Hf O O O O O O Ge Ge O O O O O Ge O O O Ge Ge Zr O O O Zr Ge O", "tags": "100111001101111001110010100101000110100000010100001100010110011111110101211221212111122111112222212112211222112221221111111122221112212212112222111111111111111111111111", "positions_angstrom": [[1.12, 6.544, 10.959], [4.109, 6.675, 7.367], [1.584, 4.051, 7.89], [0.257, 3.26, 11.655], [6.445, 6.366, 11.191], [2.289, 5.418, 10.669], [2.352, 7.379, 5.613], [8.678, 5.124, 7.507], [4.34, 2.382, 12.338], [7.293, 5.569, 15.315], [1.629, 8.667, 6.334], [7.379, 7.503, 11.871], [0.233, 7.555, 13.278], [0.909, 0.017, 10.837], [4.778, 9.95, 10.059], [1.655, 8.47, 7.96], [7.398, 9.168, 8.423], [0.997, 1.067, 13.79], [6.238, 10.089, 10.764], [2.333, 4.65, 12.133], [3.836, 0.393, 6.192], [2.869, 3.189, 7.422], [9.988, 1.569, 14.124], [0.127, 3.354, 7.726], [3.793, 5.846, 14.905], [7.943, 5.652, 6.143], [7.91, 9.407, 5.323], [0.369, 9.011, 10.915], [6.96, 10.434, 7.503], [1.237, 0.298, 12.425], [5.672, 6.67, 7.786], [6.789, 10.482, 5.882], [5.194, 10.15, 5.642], [2.231, 0.262, 9.95], [1.876, 2.457, 13.674], [5.534, 3.272, 6.548], [0.048, 7.596, 11.61], [0.074, 8.82, 5.846], [6.182, 8.06, 8.482], [6.534, 6.389, 6.455], [7.602, 4.289, 5.27], [2.514, 9.981, 5.94], [3.943, 3.288, 6.192], [4.205, 2.005, 9.834], [9.007, 8.393, 6.049], [5.222, 2.369, 11.002], [3.984, 0.674, 7.797], [2.973, 6.073, 6.361], [8.116, 2.613, 7.173], [3.692, 1.853, 5.438], [8.921, 3.299, 9.64], [1.802, 4.431, 9.492], [9.042, 3.619, 8.021], [3.614, 4.779, 5.538], [7.008, 1.477, 5.238], [3.887, 5.791, 10.492], [8.846, 6.849, 5.496], [-0.228, 5.499, 16.278], [7.566, 7.328, 13.484], [8.65, 8.45, 7.647], [5.913, 5.393, 8.754], [3.73, 0.518, 9.362], [6.291, 1.144, 11.245], [9.565, 2.476, 10.876], [1.245, 3.723, 12.82], [5.476, 5.365, 10.328], [8.927, 7.376, 11.34], [5.816, 3.855, 10.82], [7.038, 2.917, 6.007], [7.575, 9.826, 9.863], [1.665, 5.462, 7.112], [0.342, 4.519, 13.979], [0.091, 5.484, 23.423], [4.118, 0.867, 14.825], [2.45, 3.695, 19.344], [7.731, 7.225, 21.414], [5.01, 0.23, 21.61], [1.095, 5.366, 18.891], [7.775, 1.973, 23.369], [6.374, 2.054, 19.265], [0.085, 1.984, 23.428], [4.988, 8.748, 17.835], [2.173, 7.247, 19.166], [10.146, 1.855, 17.994], [0.528, 7.2, 15.188], [0.084, 8.987, 23.43], [6.483, 3.725, 22.996], [4.983, 5.494, 18.165], [0.763, 0.175, 17.826], [3.855, 3.716, 17.927], [1.48, 0.117, 15.05], [4.765, 5.725, 16.196], [7.731, 3.722, 21.411], [7.775, 8.97, 23.375], [5.01, 3.73, 21.606], [1.233, 7.235, 23.001], [-0.24, 0.232, 21.612], [4.935, 1.945, 17.847], [2.481, 7.241, 21.414], [3.632, 1.918, 19.755], [9.294, 3.815, 18.041], [7.731, 0.222, 21.416], [5.01, 7.233, 21.608], [8.864, 1.878, 19.7], [4.564, 2.653, 14.174], [-0.242, 7.234, 21.614], [3.895, 1.98, 21.895], [6.481, 7.225, 22.999], [3.736, 7.12, 18.06], [6.224, 7.142, 17.871], [1.231, 0.235, 23.004], [7.78, 5.469, 23.369], [9.146, 1.979, 21.898], [9.068, 7.054, 18.01], [5.334, 1.978, 23.423], [2.526, 8.986, 23.374], [3.58, 4.307, 14.504], [1.095, 2.174, 19.327], [7.624, 3.766, 19.317], [2.234, 0.233, 19.282], [7.407, 0.193, 19.265], [10.207, 1.052, 10.427], [6.417, 8.413, 15.704], [7.516, 7.222, 19.366], [2.482, 3.733, 21.41], [2.531, 5.485, 23.364], [2.529, 1.988, 23.372], [9.148, 5.479, 21.897], [1.076, 7.626, 17.365], [1.1, 8.932, 19.593], [3.526, 5.433, 19.816], [9.144, 8.982, 21.901], [6.48, 0.225, 23.001], [8.871, 9.068, 19.691], [5.338, 5.478, 23.42], [3.898, 5.482, 21.892], [6.357, 8.986, 19.532], [-0.24, 3.73, 21.612], [2.363, 6.59, 15.057], [3.651, 9.223, 19.487], [1.236, 3.732, 22.999], [3.894, 8.982, 21.899], [5.333, 8.978, 23.427], [2.481, 0.239, 21.417], [0.67, 2.797, 16.514], [8.418, 2.366, 12.05], [6.39, 5.41, 19.723], [6.67, 3.158, 13.977], [3.041, 0.027, 15.836], [9.953, 5.495, 18.159], [3.231, 0.846, 17.475], [7.566, 0.592, 14.397], [5.612, 2.664, 16.096], [8.666, 0.256, 17.542], [6.523, 8.916, 11.859], [-0.215, 3.871, 15.498], [4.817, 6.683, 13.917], [8.606, 3.173, 15.442], [6.022, 0.104, 17.548], [6.907, 3.915, 15.726], [6.376, 6.933, 14.678], [7.849, 9.786, 15.784], [3.638, 9.017, 16.344], [6.726, 4.234, 17.547], [8.952, 5.461, 19.807], [-0.327, 8.949, 17.998], [8.238, 2.086, 13.743], [9.602, 8.755, 15.868]]}, "run_times": ["melt and quench of 2 cells with the learned potential PET-MAD, 64 runs (168 atoms): 2,061 to 5,232 s each on 4 vCPUs (AMD EPYC, Intel Xeon).", "r²SCAN relaxation, 128 runs (168 atoms): 105 to 713 s each on 16 vCPUs (AMD EPYC, Intel Xeon).", "HSE06 single point, 3 runs (168 atoms): 410 to 518 s each on 16 vCPUs (AMD EPYC)."]}